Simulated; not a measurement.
{"formula": "Li2SnBr4", "space_group": "C2/m", "property": "refractive index and optical absorption", "method": {"name": "r²SCAN+rVV10 by independent particles, moved to HSE06's gap, without excitons, local fields, phonons or spin–orbit coupling", "program": "dft", "known_error": "In our tests on 54 crystals with direct gaps over 1.2 eV, it missed the refractive index measured below the gap by 3% on average, while Abbe numbers were about a quarter too high, and absorption near the edge was often only half the measured."}, "notes": ["The onsets share the error of HSE06's gap. In our tests on 31 oxides and halides of Zn, Cd, Ga, In, Ge, Sn or Sb, HSE06's gap was nearly always narrower than the measured one, by 0.55 eV on average.", "Coordinates of k are in the reciprocal axes of the conventional cell.", "The remaining notes are on the crystal's structure and ground state.", "The gap of a halide in r²SCAN+rVV10 is typically 25 to 35% too narrow, by our tests."], "caution": "Some of these results are doubtful; see the notes after them.", "values": {"refractive_index_at_long_wavelengths": 2.07, "electronic_permittivity": 4.29, "refractive_index_at_589_nm": 2.18, "refractive_index_at_589_nm_by_polarisation": {"along c": 2.1, "along b": 2.21, "perpendicular to the bc plane": 2.21}, "birefringence_at_long_wavelengths": 0.092, "birefringence_at_589_nm": 0.111, "abbe_number": 13, "onset_of_direct_absorption_at_1_per_μm_eV": 3.21, "onset_above_band_gap_eV": 0.17, "onset_of_direct_absorption_at_10_per_μm_eV": 3.83, "direct_absorption_at_589_nm_per_μm": 0, "efficiency_of_an_ideal_solar_cell_0.5_μm_thick_by_direct_absorption_percent": 2.6}, "structure": {"cell": {"a": 14.26, "b": 4.298, "c": 6.664, "beta": 109.95}, "sites": [["Li", "4i", 0.2923, 0, 0.3449], ["Sn", "2a", 0, 0, 0], ["Br", "4i", 0.1322, 0, 0.4555], ["Br", "4i", 0.362, 0, 0.0356]], "relaxed_in": "r²SCAN+rVV10", "starting_structure": "a calculated one from the Alexandria database"}, "ground_state": {"method": "r²SCAN+rVV10", "program": "dft", "energy_above_hull_meV_per_atom": 47, "magnetic_order": "none"}, "notes_on_the_results": {"notes": ["Every transition is moved up by 0.47 eV, which makes the least direct gap 3.15 eV, as in HSE06. The band gap in HSE06 is 3.04 eV, and without phonons nothing is absorbed between the two.", "The transition across r²SCAN+rVV10's least direct gap, at the zone-boundary point k = (1, 0, 0), is allowed: its Kane energy 2|p|²/m is 1.59 eV, as a mean over polarisations.", "Some polarisation reaches 1 per μm at 3.16 eV, and at 3.76 eV all of them do, a spread of 0.60 eV. The first polarisation lies nearly perpendicular to the bc plane and the last at 33° from c, 65° apart.", "Up to 10 eV, the mean ε₂, smoothed by 0.1 eV, has peaks of 5.8 at 4.7 eV, 5.8 at 5.9 eV and 4.6 at 9.6 eV.", "Sunlight (AM1.5G) offers 1.6 mA/cm² above the band gap of 3.04 eV, of which a film 500 nm thick on a mirror, with no reflection at its front, absorbs 1.0 by direct transitions. With only the radiative loss of a perfect absorber with that gap, a film's efficiency would be 2.6%.", "Spin–orbit coupling, which is left out, narrows the least direct gap by 0.07 eV, and may move the onsets by as much.", "The remaining notes are on the crystal's structure and ground state.", "The crystal's relaxation moved far from the starting structure."]}, "run_times": {"this_property": ["HSE06 single point with band energies (7 atoms, 72 k-points, bands at 4 k-points): 15 s on 16 vCPUs (Intel Xeon).", "r²SCAN+rVV10 single point with independent-particle optics (7 atoms, 96 k-points, 48-point k-mesh for the optics, 59 bands, k·p interpolation between the k-points): 36 s on 4 vCPUs (AMD EPYC).", "r²SCAN+rVV10 single point with independent-particle optics (7 atoms, 96 k-points, 1 k-point for the optics, 16 empty bands): 15 s on 4 vCPUs (AMD EPYC).", "Together these used 7.4 vCPU-minutes."]}}